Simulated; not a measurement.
{"material": "amorphous SiO₂/largely crystalline HfO₂ with an oxide layer of 50% Ag and 50% Ba", "family": "dipole layers between amorphous silica and largely crystalline hafnia", "design": {"dopant": "Ag", "codopant": "Ba", "share": 50}, "added_cations_1e14_per_cm2": {"Ag": 3.63, "Ba": 3.63}, "method": "Learned potentials made this structure. NEP89 quenched the two films, and PET-MAD relaxed them, and then, with every mass set to 25 u, melted the middle of the stack at 5000 K, held it at 3200 K for 4.5 ps, cooled it to 1400 K in 9 ps and then to 100 K, and relaxed it. r²SCAN at 500 eV (PAW, Γ point, dipole correction) then relaxed it for up to 12 steps, towards 0.12 eV/Å. Atoms tagged 0 stayed where the potentials put them, and those tagged 2 moved as one body. The undoped stacks' and crystalline oxides' values were calculated beforehand in the DFT code, with the same PAW files. A threshold shift is the vacuum step of a blank, which is the same stack with a layer of HfO₂, less this stack's.", "check_against_measurements": "This method missed its check: for six elements, differences between mean shifts were 0.32 V off, where 0.25 was allowed and predicting no change gives 0.44. That supports a large change's direction, and not its size. The other quantities are unchecked. No measured shift was compared for Ag. No measured shift was compared for Ba.", "limits": "There is no silicon channel, gate metal or fixed charge, and the layer was put at the interface by hand. The potentials have no explicit long-range electrostatics. PET-MAD's energies favour large dipoles more than r²SCAN's do, so it probably exaggerates differences between layers. The slab's free faces can set its gap. The melt's height is fixed by an assumed volume for each oxide, which the added thickness mostly repeats.", "note": "This is one small glass. Its step scatters from glass to glass by 0.6 to 1.2 V, depending on the layer, so only the mean of many is a prediction. A state's shares are as the DFT code divides it among the atoms, and another division would give other shares.", "zero_of_the_shifts": "The blank only adds HfO₂ to HfO₂, which should shift nothing, yet its vacuum step lies 0.26 ± 0.05 V from that of the stack with no layer, for an unknown cause. So the zero of these shifts is unsure by about that much, and those from the blank were mostly more negative than the measured ones.", "threshold_shift_of_all_cells_V": {"mean": -1.157, "standard_error": 0.089, "cells": 121, "mean_from_the_stack_with_no_layer": -0.899}, "r2SCAN": {"vacuum_step_hafnia_less_silica_eV": -0.455, "slab_gap_eV": 3.044, "highest_filled_state_shares": {"O": 0.48, "Si": 0.01, "Hf": 0.02, "Ag": 0.48, "Ba": 0.01}, "lowest_empty_state_shares": {"O": 0.48, "Si": 0.04, "Hf": 0.12, "Ag": 0.33, "Ba": 0.03}, "threshold_shift_V": -1.137, "largest_force_left_eV_per_angstrom": 0.485, "dopants": {"Ag": {"effective_coordination_number": 3.58, "oxygen_bond_angstrom": 2.394, "share_of_its_oxygens_on_Si": 0.43, "share_of_its_oxygens_on_Hf": 0.71}, "Ba": {"effective_coordination_number": 6.1, "oxygen_bond_angstrom": 2.79, "share_of_its_oxygens_on_Si": 0.68, "share_of_its_oxygens_on_Hf": 0.48}}, "Si_O_Si_bridges": 40, "oxygens_on_one_Si": 15, "O_O_bonds": 0}, "structure_from_the_learned_potentials": {"cell_angstrom": [10.5, 10.5, 29.0], "elements": "O O O Si O Si O Si O O O Si Si O Si O Si O O Si O O O Si Si O O O Si Si O Si O Si O Si O Si O Si O O Si O Si O O O O Si O O O O O O O O O O Si O Si O Si O O O O O Si O O O O O Hf O Hf Hf Hf Hf O O O O Hf O O Hf O O Hf O O Hf O O Hf O O O Hf O O O O Hf O Hf Hf O O O Hf O Hf O Hf O Hf O O Hf O O O O O O O O O O Hf Hf O Hf O Hf O O Hf O Ag Ba O Ba O Ag Ag O O Ba Ag Ba O O", "tags": "00010110010111000001011011011100011010101001101101001010110000110101000111112111221121212222221222112111212122122211121211122221211211212212211211111111111111", "positions_angstrom": [[5.747, 2.725, 7.575], [1.735, 3.892, 5.606], [0.318, 4.396, 7.753], [6.645, 2.769, 8.88], [6.294, 5.914, 7.435], [2.401, 2.925, 11.044], [2.141, 4.096, 9.91], [0.259, 4.372, 6.125], [9.318, 0.576, 5.344], [4.368, 1.024, 13.167], [5.131, 6.697, 5.339], [9.639, 8.528, 11.359], [0.8, 4.781, 9.266], [3.06, 2.581, 14.846], [8.843, 1.992, 6.005], [10.344, 5.91, 5.722], [7.461, 5.685, 8.537], [9.013, 8.357, 5.984], [1.593, 8.544, 7.708], [5.549, 7.145, 13.408], [6.5, 4.325, 5.384], [5.626, 8.843, 9.723], [10.068, 9.703, 12.398], [5.953, 2.95, 5.986], [1.428, 7.975, 9.231], [3.951, 7.054, 13.544], [3.918, 0.04, 8.571], [10.084, 4.159, 10.17], [6.739, 7.951, 10.548], [4.216, 8.948, 8.92], [9.634, 3.344, 5.515], [9.035, 6.769, 6.186], [1.346, 0.962, 8.377], [4.004, 2.533, 13.526], [0.911, 2.563, 11.699], [6.416, 5.857, 5.806], [0.318, 8.747, 10.129], [2.049, 9.017, 6.226], [8.756, 2.746, 11.979], [10.226, 0.905, 8.408], [7.12, 6.535, 9.837], [4.352, 7.884, 7.678], [3.193, 3.701, 6.334], [1.116, 6.386, 9.261], [6.21, 4.427, 14.767], [0.735, 9.336, 5.368], [2.929, 8.415, 9.846], [6.554, 1.736, 9.978], [9.304, 1.963, 7.574], [9.944, 2.677, 10.95], [8.743, 6.346, 7.759], [9.842, 10.011, 7.681], [9.635, 7.042, 11.848], [4.4, 3.028, 5.421], [8.064, 8.884, 10.773], [3.531, 5.275, 6.815], [3.06, 1.597, 10.556], [3.272, 3.486, 12.367], [7.236, 1.981, 5.67], [2.794, 10.474, 6.333], [9.833, 9.723, 6.081], [7.792, 6.409, 5.231], [1.337, 9.722, 17.262], [6.0, 7.529, 11.895], [3.943, 6.858, 6.441], [9.835, 1.363, 9.922], [7.516, 4.09, 8.854], [3.749, 10.464, 18.791], [2.828, 7.73, 5.628], [3.059, 2.506, 7.456], [2.815, 0.906, 7.686], [6.116, 8.338, 14.32], [2.167, 2.461, 19.995], [5.436, 4.734, 16.145], [7.691, 3.817, 15.02], [0.04, 2.3, 17.681], [0.474, 5.681, 23.339], [2.471, 8.485, 17.321], [0.972, 5.946, 16.783], [0.243, 1.639, 19.573], [2.226, 8.345, 22.234], [7.473, 5.682, 23.339], [10.445, 2.809, 15.111], [5.44, 3.235, 13.93], [7.475, 6.934, 21.755], [0.843, 6.188, 14.908], [9.224, 8.345, 22.237], [5.68, 3.166, 20.06], [7.472, 4.21, 21.951], [5.721, 3.094, 22.241], [0.473, 9.46, 21.951], [9.222, 4.534, 23.766], [7.475, 0.429, 23.345], [7.472, 1.683, 21.763], [6.22, 0.664, 19.335], [0.474, 0.428, 23.345], [5.728, 9.782, 23.766], [2.224, 4.531, 23.768], [5.261, 4.633, 18.124], [4.2, 6.253, 18.506], [7.476, 9.462, 21.948], [7.108, 5.284, 18.521], [7.444, 9.558, 19.665], [5.7, 8.536, 20.078], [5.719, 1.726, 23.717], [7.703, 8.393, 18.089], [2.222, 6.974, 23.706], [1.538, 2.496, 16.168], [5.724, 6.976, 23.708], [3.972, 5.681, 23.337], [8.481, 6.494, 17.9], [3.97, 4.208, 21.948], [9.222, 9.78, 23.769], [9.225, 1.724, 23.717], [0.456, 8.313, 19.373], [9.311, 3.032, 20.115], [8.985, 3.178, 16.468], [2.221, 1.721, 23.719], [7.503, 2.235, 19.545], [5.721, 4.536, 23.763], [4.064, 1.7, 19.601], [7.438, 2.578, 17.596], [4.24, 2.818, 17.955], [2.222, 3.091, 22.244], [0.473, 6.933, 21.753], [3.974, 6.934, 21.753], [2.226, 9.779, 23.764], [1.729, 0.419, 16.277], [9.226, 6.974, 23.711], [2.337, 8.168, 20.054], [8.036, 6.904, 16.049], [0.473, 1.681, 21.762], [8.853, 0.593, 19.52], [5.241, 8.853, 17.084], [9.222, 3.093, 22.242], [4.132, 8.456, 18.763], [3.971, 1.682, 21.761], [5.726, 8.345, 22.234], [9.635, 4.979, 16.882], [3.976, 0.428, 23.344], [3.978, 9.461, 21.95], [0.019, 6.531, 18.598], [6.975, 8.607, 16.102], [0.474, 4.208, 21.951], [3.318, 7.796, 15.44], [6.981, 0.921, 12.3], [1.028, 10.319, 18.821], [2.234, 10.255, 11.978], [0.035, 8.739, 17.26], [9.113, 9.99, 14.251], [2.61, 5.234, 13.953], [6.316, 5.72, 13.777], [9.174, 8.455, 20.179], [9.442, 5.168, 13.369], [2.722, 5.611, 20.138], [5.232, 1.032, 16.365], [7.619, 10.406, 15.661], [1.943, 4.308, 16.955]]}, "structure_after_r2SCAN": {"cell_angstrom": [10.5, 10.5, 29.0], "elements": "O O O Si O Si O Si O O O Si Si O Si O Si O O Si O O O Si Si O O O Si Si O Si O Si O Si O Si O Si O O Si O Si O O O O Si O O O O O O O O O O Si O Si O Si O O O O O Si O O O O O Hf O Hf Hf Hf Hf O O O O Hf O O Hf O O Hf O O Hf O O Hf O O O Hf O O O O Hf O Hf Hf O O O Hf O Hf O Hf O Hf O O Hf O O O O O O O O O O Hf Hf O Hf O Hf O O Hf O Ag Ba O Ba O Ag Ag O O Ba Ag Ba O O", "tags": "00010110010111000001011011011100011010101001101101001010110000110101000111112111221121212222221222112111212122122211121211122221211211212212211211111111111111", "positions_angstrom": [[5.747, 2.725, 7.575], [1.735, 3.892, 5.606], [0.318, 4.396, 7.753], [6.565, 2.811, 8.948], [6.294, 5.914, 7.435], [2.418, 2.939, 10.971], [2.141, 4.068, 9.798], [0.259, 4.372, 6.125], [9.318, 0.576, 5.344], [4.163, 1.319, 13.401], [5.131, 6.697, 5.339], [9.674, 8.638, 11.312], [0.793, 4.804, 9.254], [2.948, 3.332, 14.699], [8.843, 1.992, 6.005], [10.344, 5.91, 5.722], [7.461, 5.685, 8.537], [9.013, 8.357, 5.984], [1.593, 8.544, 7.708], [5.284, 7.57, 13.188], [6.5, 4.325, 5.384], [5.734, 8.93, 9.531], [10.046, 9.767, 12.406], [5.953, 2.95, 5.986], [1.469, 8.004, 9.246], [3.669, 7.712, 13.199], [3.918, 0.04, 8.571], [10.089, 4.184, 10.186], [6.796, 8.058, 10.426], [4.247, 8.965, 8.894], [9.634, 3.344, 5.515], [9.035, 6.769, 6.186], [1.346, 0.962, 8.377], [3.928, 2.895, 13.472], [0.944, 2.627, 11.682], [6.416, 5.857, 5.806], [0.396, 8.849, 10.12], [2.049, 9.017, 6.226], [8.798, 2.732, 11.994], [10.226, 0.905, 8.408], [7.144, 6.58, 9.818], [4.352, 7.884, 7.678], [3.193, 3.701, 6.334], [1.122, 6.412, 9.278], [6.043, 4.823, 14.644], [0.735, 9.336, 5.368], [2.986, 8.41, 9.84], [6.43, 1.896, 10.143], [9.304, 1.963, 7.574], [9.97, 2.672, 10.946], [8.743, 6.346, 7.759], [9.842, 10.011, 7.681], [9.684, 7.118, 11.686], [4.4, 3.028, 5.421], [8.121, 8.969, 10.675], [3.531, 5.275, 6.815], [3.05, 1.569, 10.579], [3.312, 3.694, 12.16], [7.236, 1.981, 5.67], [2.794, 10.474, 6.333], [9.833, 9.723, 6.081], [7.792, 6.409, 5.231], [1.168, 10.428, 16.991], [5.93, 7.748, 11.723], [3.943, 6.858, 6.441], [9.853, 1.374, 9.919], [7.516, 4.09, 8.854], [3.53, 10.936, 18.592], [2.828, 7.73, 5.628], [3.059, 2.506, 7.456], [2.815, 0.906, 7.686], [5.879, 8.796, 14.042], [1.928, 3.003, 19.804], [5.269, 5.062, 16.036], [7.609, 4.41, 14.829], [-0.059, 2.905, 17.51], [0.221, 6.197, 23.111], [2.054, 8.998, 17.165], [0.769, 6.544, 16.538], [0.007, 2.218, 19.382], [1.972, 8.862, 22.006], [7.22, 6.198, 23.111], [10.442, 3.406, 14.996], [5.41, 3.516, 13.856], [7.222, 7.45, 21.527], [0.835, 6.648, 14.664], [8.97, 8.861, 22.009], [5.409, 3.681, 19.777], [7.219, 4.726, 21.723], [5.468, 3.61, 22.013], [0.22, 9.977, 21.723], [8.969, 5.05, 23.538], [7.222, 0.946, 23.117], [7.218, 2.2, 21.535], [5.989, 1.188, 19.075], [0.221, 0.945, 23.117], [5.475, 10.299, 23.538], [1.97, 5.048, 23.54], [4.958, 5.108, 17.991], [3.932, 6.758, 18.341], [7.223, 9.979, 21.72], [6.822, 5.768, 18.321], [7.202, 10.083, 19.445], [5.448, 9.064, 19.836], [5.465, 2.242, 23.489], [7.425, 8.928, 17.847], [1.969, 7.49, 23.478], [1.541, 3.185, 16.12], [5.47, 7.493, 23.48], [3.719, 6.198, 23.109], [8.181, 7.002, 17.662], [3.717, 4.725, 21.72], [8.968, 10.297, 23.541], [8.972, 2.24, 23.489], [0.201, 9.044, 19.062], [9.063, 3.591, 19.887], [8.897, 3.716, 16.281], [1.968, 2.238, 23.491], [7.28, 2.757, 19.301], [5.468, 5.052, 23.535], [3.804, 2.183, 19.389], [7.357, 3.049, 17.36], [3.86, 3.281, 17.724], [1.968, 3.608, 22.016], [0.22, 7.45, 21.525], [3.721, 7.45, 21.525], [1.973, 10.296, 23.536], [1.861, 1.111, 16.164], [8.973, 7.491, 23.483], [2.026, 8.699, 19.814], [7.723, 7.394, 15.828], [0.22, 2.198, 21.534], [8.638, 1.127, 19.324], [4.86, 9.237, 16.806], [8.968, 3.61, 22.014], [3.853, 8.925, 18.594], [3.717, 2.199, 21.533], [5.473, 8.862, 22.006], [9.453, 5.533, 16.731], [3.723, 0.945, 23.116], [3.725, 9.978, 21.722], [-0.284, 7.383, 18.143], [6.656, 9.082, 15.868], [0.22, 4.725, 21.723], [3.171, 8.345, 15.258], [7.015, 0.958, 12.602], [0.848, 10.952, 18.592], [2.27, 10.224, 12.103], [-0.288, 9.794, 16.733], [9.431, 9.976, 14.578], [2.562, 5.691, 13.504], [5.817, 6.104, 13.678], [8.943, 9.005, 19.94], [9.52, 5.195, 13.081], [2.275, 6.166, 19.926], [4.934, 1.479, 16.193], [7.32, 10.817, 15.291], [1.817, 5.009, 16.935]]}, "run_times": ["melt and quench of 2 cells with the learned potential PET-MAD, 64 runs (158 atoms): 1,926 to 5,491 s each on 4 vCPUs (AMD EPYC, Intel Xeon).", "r²SCAN relaxation, 122 runs (158 atoms): 113 to 1,238 s each on 16 vCPUs (AMD EPYC, Intel Xeon).", "HSE06 single point, 3 runs (158 atoms): 436 to 869 s each on 16 vCPUs (AMD EPYC, Intel Xeon)."]}